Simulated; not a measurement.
{"formula": "Y3Pd4As4", "space_group": "Immm", "property": "optical response and colour of a metal", "method": {"name": "r²SCAN", "program": "dft", "known_error": "In our tests on 21 metals, its reflectance near 633 nm missed the measured one by 4 percentage points in the median, but by 19 to 28 in copper, TiN and AuAl₂, and in an earlier test by 38 in VN."}, "notes": ["The spectrum is that of independent particles, without local fields or spin–orbit coupling. The free electrons' damping isn't calculated, but taken as 0.1 eV. The transitions between bands are smeared by 0.1 eV, and their lifetimes, which would smooth peaks and dips, are left out.", "A reflectance is a flat surface's at normal incidence, and the colour is that of its mirror reflection in daylight. They and ε are means over polarisations. The film is free-standing and has that mean ε, and the sunlight is AM1.5G. The sphere is far smaller than the wavelength, and a value for a range is a mean over photon energy.", "The lowest plasmon is taken as the first energy at which ε₁ rises through zero with an ε₂ under 2, or under 5 if that zero is sharp. The strongest peak of energy loss can lie far higher. Over 8 eV ε₁ often grazes zero, so the plasmon can be many eV wide, and another zero could have counted. Its energy hasn't been tested against measurement."], "structure": {"cell": {"a": 4.156, "b": 7.138, "c": 13.94}, "sites": [["Y", "2a", 0, 0, 0], ["Y", "4j", 0.5, 0, 0.3716], ["Pd", "8l", 0, 0.2999, 0.3272], ["As", "4h", 0, 0.2003, 0.5], ["As", "4i", 0, 0, 0.2157]], "relaxed_in": "r²SCAN", "starting_structure": "a calculated one from the Alexandria database"}, "values": {"unscreened_plasma_energy_of_free_electrons_eV": 2.79, "least_unscreened_plasma_energy_over_polarisations_eV": 1.93, "polarisation_of_plasmon_and_onset": "along a", "lowest_plasmon_eV": 14.37, "interband_onset_eV": null, "reflectance_percent": {"450 nm": 41, "550 nm": 47, "633 nm": 41, "650 nm": 41}, "permittivity_at_633_nm": {"ε1": 9.3, "ε2": 13}, "interband_ε2": {"0.5 eV": 31, "0.75 eV": 22, "1 eV": 18, "1.25 eV": 16, "1.5 eV": 12, "2 eV": 13, "3 eV": 14, "5 eV": 7.7}, "colour_CIELAB": {"L*": 73, "a*": -6, "b*": 3, "C*": 7}, "sunlight_absorbed_by_an_opaque_piece_percent": 54, "daylight_through_a_10_nm_film_percent": 28, "width_of_hyperbolic_range_eV": 0.0, "absorption_of_a_small_sphere_in_water_um2_per_um3": {"400 to 700 nm": 12, "700 to 1350 nm": 6.6}, "mean_interband_ε2_from_800_to_2500_nm": 19}, "ground_state": {"method": "r²SCAN", "program": "dft", "energy_above_hull_meV_per_atom": 34, "magnetic_order": "none"}, "notes_on_the_results": {"notes": ["The free electrons' plasma energy is 2.79 eV (3.2 along a, 3.1 along b and 1.9 along c). The plasmon is given for light polarised along a, where the crystal conducts best. That polarisation's ε₁ first rises through zero at 0.82 eV, but with an ε₂ of 17 that is too damped to count as a plasmon. The lowest zero that is sharp, or has little loss, is the plasmon at 14.37 eV.", "Up to 8 eV, the mean ε₂ of the transitions between bands has a local peak of 17 at 2.3 eV. For light polarised along a, the ε₂ of the transitions between bands is already over 1 at 0.3 eV, the lowest energy that is looked at, so no onset is given. A clear window, in which it stays under 1 just above the plasmon, is looked for only where the plasmon lies under 5 eV.", "At 633 nm, depending on the polarisation, it reflects 39% along a, 42% along b and 40% along c, a contrast of 3 points.", "The absorption of a small sphere of it in water has no strong, clear peak between 0.5 and 5 eV, but rises to 50 μm² per μm³ by 5 eV. The sphere's plasmon needs ε₁ near −3.5 and a small ε₂.", "From 3.75 eV to 4.34 eV, ε₁ is negative for one polarisation and positive for another, and that is the widest of several such stretches. But to count as hyperbolic it has to be larger in size than ε₂ in both, and no such range is 0.05 eV wide. Within that stretch it comes nearest at 4.09 eV, where ε is 1.4 + 8.4i along a, −1.3 + 7.9i along b and −1.0 + 10i along c."]}, "run_times": {"this_property": ["r²SCAN single point with independent-particle optics (11 atoms, 288 k-points, 144-point k-mesh for the optics, 179 bands, k·p interpolation between the k-points): 2.0 min on 4 vCPUs (AMD EPYC)."]}}